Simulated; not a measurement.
{"formula": "BaSrMgAsP", "space_group": "Cmc2_1", "property": "large polarons", "method": {"name": "r²SCAN+rVV10, by Fröhlich's model and Feynman's solution of it, from the band masses, the Born charges and the vibrations at Γ, with the response to a field in r²SCAN", "program": "dft", "known_error": "In our tests on six simple semiconductors and halides, the electrons' coupling lay within 20% of the value that follows from measurements in five (listed by Devreese, arXiv:cond-mat/0004497) and was half of it in CuCl (whose measured phonon we took from memory), and holes, edges of d or f bands and compounds of Pb, Bi or Po weren't tested."}, "notes": ["Spin–orbit coupling is left out. Where an edge is made of the levels of As, other than s levels, it can change that carrier's mass severalfold, and the other values change with the mass.", "Masses are in electron masses, at the polar phonons' energy from each band edge, and α is the Fröhlich coupling. The model leaves out short-range forces, which can trap a carrier whatever its α.", "Here k is in the reciprocal vectors of the cell that is given.", "The remaining notes are on the crystal's structure and ground state.", "The gap in r²SCAN+rVV10 is typically 20 to 30% too narrow, by our tests."], "caution": "Some of these results are doubtful; see the notes after them.", "values": {"electron_frohlich_coupling": 0.982, "electron_polaron_binding_meV": 28, "electron_polaron_mass_m_e": 0.47, "hole_frohlich_coupling": 1.26, "hole_polaron_binding_meV": 36, "hole_polaron_mass_m_e": 1.0, "mean_longitudinal_polar_phonon_meV": 28}, "structure": {"cell": {"a": 4.463, "b": 17.176, "c": 7.645}, "sites": [["Ba", "4a", 0, 0.2064, 0], ["Sr", "4a", 0, 0.0351, 0.3307], ["Mg", "4a", 0, 0.4073, 0.1768], ["As", "4a", 0, 0.442, 0.5344], ["P", "4a", 0, 0.1624, 0.5974]], "relaxed_in": "r²SCAN+rVV10", "starting_structure": "a calculated one from the Open Quantum Materials Database"}, "ground_state": {"method": "r²SCAN+rVV10", "program": "dft", "energy_above_hull_meV_per_atom": 0, "magnetic_order": "none"}, "notes_on_the_results": {"notes": ["ε∞ is 7.48 and ε₀ is 14.6, and 1/ε∞ − 1/ε₀, as a mean over directions, is 0.0653. The longitudinal polar modes that screen most lie between 19 and 41 meV.", "Electrons, at the zone-boundary point k = (0, 1, 0): the conductivity mass is 0.38, and α uses ⟨√m⟩² = 0.44. Summed over the polar modes, α is 0.98, and with a mean phonon of 28 meV the length √(ħ/2mω) is 17.6 Å. The polaron is bound by 27.6 meV, and its mass is 0.47. With the band's anisotropy, the coupling adds to the polaron's mass, to first order, as α = 1.18 would in a round band. By direction and band, the masses run from about 0.18 to 0.90 or more, so one mass stands for them only roughly.", "Holes, at Γ: the conductivity mass is 0.80, and α uses ⟨√m⟩² = 0.74. Summed over the polar modes, α is 1.26, and with a mean phonon of 28 meV the length √(ħ/2mω) is 13.6 Å. The polaron is bound by 35.7 meV, and its mass is 1.0. By direction and band, the masses run from about 0.42 to 1.5 or more, so one mass stands for them only roughly.", "Each band within 0.12 eV of an edge is calculated out to 0.4 Å⁻¹ from it, and interpolated smoothly between the calculated directions. The conductivity mass is from the carriers' mean squared speed in those bands, by Boltzmann's weights. Their kT is set to two fifths of the phonons' energy, so that a parabolic band's current would be carried at that energy.", "For the coupling and the range of masses, a band is taken as a parabola in each direction, which understates α and the polaron's mass where it flattens further out. Where it doesn't reach the phonons' energy, the parabola is fitted where it comes nearest to that, and is rough. In the coupling, a split-off band counts by its Boltzmann factor at 300 K, or is left out if it's over 0.04 eV away and flat in some direction. A polaron's mass is the conductivity mass times the factor that Feynman's whole solution gives for the ellipsoid that best fits its band.", "With so narrow a calculated gap, ε∞ and a light band's mass can be far off, and the polarons' values with them."]}, "run_times": {"this_property": ["r²SCAN+rVV10 finite-difference Γ-point phonons with their ground state (10 atoms, 80 k-points): 96 s on 16 vCPUs (AMD EPYC).", "r²SCAN DFPT permittivity and Born charges with their ground state (10 atoms, 80 k-points, further k-points of its own for the field's response): 48 s on 16 vCPUs (AMD EPYC).", "r²SCAN+rVV10 single point with band energies, 2 runs (10 atoms, 45 k-points, bands at 56 k-points): 7 to 8 s each on 16 vCPUs (AMD EPYC).", "Together these used 42 vCPU-minutes."]}}